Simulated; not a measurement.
{"formula": "KTlCuBr6", "space_group": "P1", "property": "magnetic ground state among collinear orders", "method": {"name": "r²SCAN+rVV10", "program": "dft", "known_error": "On insulators without a U in our tests, it told rightly whether a magnet has a net moment or is an antiferromagnet in 124 of 135, missed measured ordered moments by 0.4 μB on average, and gave an order to 9 of 22 that really have none. Its competing phases and elements may have used any of our builds. Put on one zero, their energies agreed within 0.13 meV per atom in nine of ten, but about one magnetic run in fifty ended in another state."}, "notes": ["The moments are spins alone, and a site's is that within a sphere whose radius is about 0.4 of its atom's shortest bond.", "A label such as Br1 counts that element's sites, in the structure's order.", "The values with spin–orbit coupling rest on a further run, with no atom moved and the spins started along c. All the others leave it out.", "r²SCAN binds monovalent Cu in halides too weakly against divalent Cu and the metal, by 0.3 to 0.5 eV for each Cu atom in our tests against measurement. So it makes the real CuCl, CuBr and CuI unstable, and halides with less Cu too stable.", "Without a U, the gap in r²SCAN+rVV10 of a compound with moments on an open d shell can be several times too narrow."], "caution": "Some of these results are doubtful; see the notes after them.", "values": {"magnetic_order": "antiferromagnetic", "kind_of_order_is_decided_in_this_method": false, "net_moment_μB_per_formula_unit": 0.0, "site_moments_μB": {"Cu": [0.5, -0.5], "Br1": [0.08, -0.08], "Br2": [0.08, -0.08], "Br3": [0.08, -0.08], "Br5": [0.08, -0.08]}, "with_spin_orbit": {"sizes_of_spin_moments_μB": {"Cu": 0.5}}, "without_it_on_the_same_k_points": {"sizes_of_spin_moments_μB": {"Cu": 0.5}}, "list_of_orders": [{"order": "the ground state's order (spins opposed in half of the Cu–Cu pairs at 6.74 Å and all at 6.95 Å)", "energy_meV_per_magnetic_atom": -1.0}, {"order": "spins opposed in all of the Cu–Cu pairs at 6.74 Å and none at 6.95 Å", "energy_meV_per_magnetic_atom": -0.9}, {"order": "spins opposed in half of the Cu–Cu pairs at 6.74 Å and none at 6.95 Å", "energy_meV_per_magnetic_atom": -0.9}, {"order": "spins opposed in all of the Cu–Cu pairs at 6.74 Å and all at 6.95 Å", "energy_meV_per_magnetic_atom": -0.7}, {"order": "parallel spins", "energy_meV_per_magnetic_atom": 0}]}, "structure": {"cell": {"a": 6.738, "b": 6.744, "c": 6.952, "alpha": 93.92, "beta": 94.15, "gamma": 113.25}, "sites": [["K", "1a", 0, 0, 0], ["Tl", "1a", 0.656, 0.3396, 0.4992], ["Cu", "1a", 0.3017, 0.6868, 0.5064], ["Br", "1a", 0.338, 0.4189, 0.2743], ["Br", "1a", 0.3422, 0.0212, 0.6952], ["Br", "1a", 0.5794, 0.6544, 0.7311], ["Br", "1a", 0.6018, 0.0129, 0.2394], ["Br", "1a", 0.9758, 0.6615, 0.3107], ["Br", "1a", 0.989, 0.397, 0.7573]], "relaxed_in": "r²SCAN+rVV10", "starting_structure": "a calculated one from the Alexandria database"}, "ground_state": {"method": "r²SCAN+rVV10", "program": "dft", "energy_above_hull_meV_per_atom": 44}, "notes_on_the_results": {"notes": ["By their coarse meshes of k-points, the list's energies can be several meV off.", "The magnetic order is undecided, since the lowest states are too close to rank with confidence. One of them has a net moment of 1.0 μB per formula unit, and the values are for another. Spins are opposed in half of the Cu–Cu pairs at 6.74 Å and in all at 6.95 Å. The spins form alternating (0 1 −1) layers, 4.9 Å apart. With its spins parallel, the net moment is 1.00 μB per formula unit, which counts the spin outside the spheres too.", "This is the lowest state found from seven collinear starts. The list's distances and energies, per Cu, are from rougher runs with fewer k-points, on the structure relaxed from parallel spins. With the two compared states relaxed and with the full k-points, this state lies 1.0 meV per Cu below parallel spins. The gap depends on the order: in r²SCAN+rVV10 and on the same k-points, another state, with a net moment of 1.0 μB per formula unit, has a gap that is 0.14 eV narrower. The list leaves out further states, from −0.5 up."]}}